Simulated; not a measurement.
{"formula": "ZrPdAu2", "space_group": "Pmmn", "property": "Bader charges", "method": {"name": "r²SCAN, with Bader's analysis of the density", "program": "our DFT code", "known_error": "In our tests on over 100 crystals, our DFT code's and VASP's mean charges of an element differed by 0.01 e in the median, and by about 0.3 e at most, in perchlorates, where our DFT code's match a calculation with all the electrons."}, "notes": ["A Bader charge is not an oxidation state: in a salt it's usually smaller, and in an alloy it also counts how the atoms share the space.", "Our own script averages the atoms' charges, and gives any maximum of the density on a bond between two like atoms of a non-metal or metalloid to those atoms.", "Electrons between the atoms, as in an electride, count as an atom's unless the density has a maximum there.", "The values leave out spin–orbit coupling."], "structure": {"origin_choice": 2, "cell": {"a": 4.838, "b": 5.743, "c": 5.036}, "sites": [["Zr", "2a", 0.25, 0.25, 0.1484], ["Pd", "2b", 0.25, 0.75, 0.1525], ["Au", "4e", 0.25, 0.5037, 0.6592]], "relaxed_in": "r²SCAN", "starting_structure": "a calculated one from the Open Quantum Materials Database"}, "values": {"mean_charges_e": {"Zr": 1.87, "Pd": -0.49, "Au": -0.69}, "mean_basin_volumes_Å3": {"Zr": 12.8, "Pd": 17.4, "Au": 19.9}}, "ground_state": {"method": "r²SCAN", "program": "our DFT code", "energy_above_hull_meV_per_atom": 0, "magnetic_order": "none"}, "run_times": {"this_property": ["Our DFT code, r²SCAN single point with Bader charges (8 atoms, 588 k-points): 28 s on 4 vCPUs (AMD EPYC)."]}}